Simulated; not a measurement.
{"formula": "BaMoO4", "space_group": "I4_1/a", "property": "the electronic and static permittivities, Born charges and optical vibrations at Γ", "method": {"name": "the dielectric response, starting from the crystal as relaxed in r²SCAN+rVV10", "program": "our DFT code", "run_in": "r²SCAN+rVV10", "as_run": ["Our DFT code calculated the response to a field by perturbation theory in r²SCAN, and the vibrations at Γ from displacements in r²SCAN+rVV10, for the relaxed crystal."], "by_quantity": ["birefringence: r²SCAN, of the electrons alone, at long wavelengths; in size", "electronic permittivity: r²SCAN", "refractive index: r²SCAN, of the electrons alone, at long wavelengths"], "in_general": "Perturbation theory gives the electronic permittivity and, except in most magnets, the Born charges. Where it can't take the ground state's functional, another stands in. Harmonic vibrations give the ions' part. Against measurements, r²SCAN's electronic permittivity was typically 5% off (HSE06's 2%), at worst 31% high or 66% low, and the top frequency 3%. Across 120 crystals, r²SCAN's static permittivity was typically 4% off below 20, and 21% above. Our DFT code gives the electrons' response and force constants. A repeat uses VASP. Our own scripts take slopes where runs give only forces or Berry phases, impose symmetry and sum rules, find the modes, and apply Gonze and Lee's formulas."}, "notes": ["Our DFT code calculated the response to a field by perturbation theory in r²SCAN, and the vibrations at Γ from displacements in r²SCAN+rVV10, for the relaxed crystal."], "values": {"electronic_permittivity": "3.43 (in r²SCAN)", "static_permittivity": 9.3, "refractive_index": "1.851 (in r²SCAN)", "birefringence": "0.005 (in r²SCAN)", "lowest_optical_vibration_at_Γ_in_cm⁻¹": 76, "highest_vibration_at_Γ_without_the_longitudinal_shift_in_cm⁻¹": 910, "highest_vibration_at_Γ_with_the_longitudinal_shift_in_cm⁻¹": 916}, "structure": {"origin_choice": 2, "cell": {"a": 5.586, "c": 12.656}, "sites": [["Ba", "4a", 0, 0.25, 0.125], ["Mo", "4b", 0, 0.25, 0.625], ["O", "16f", 0.1234, 0.0178, 0.7032]], "relaxed_in": "r²SCAN+rVV10", "starting_structure": "a measured one from the Crystallography Open Database"}, "notes_on_the_results": {"notes": ["Electronic permittivity ε∞, with the ions held: 3.43 in the plane of a and b and 3.41 along c, with a mean of 3.43. Well below the gap and above the vibrations, the mean gives a refractive index of 1.851, and the birefringence is 0.005, with the lower index for a field along c.", "Born charges in e, as means over directions: Ba +3.06, Mo +4.10, O −1.79 (principal values −3.35, −1.15 and −0.87).", "Static permittivity, with the ions free and the cell held: 10.0 in the plane of a and b and 7.71 along c, with a mean of 9.25. Of the 5.83 that the ions add to the mean, 2.49 comes from the vibration at 98 cm⁻¹ (kinetic energy 71% O and 23% Ba), 1.10 from that at 151 cm⁻¹ (47% O, 30% Ba and 23% Mo) and 0.90 from that at 134 cm⁻¹ (53% Ba, 32% Mo and 15% O). The polar vibrations' mean frequency, weighted by what each adds and taken over inverse squares, is 127 cm⁻¹.", "Optical vibrations at Γ, without the longitudinal shift, run from 76 to 910 cm⁻¹, and number 33. The lowest one's kinetic energy is 54% Mo, 25% Ba and 21% O, and the highest one's 100% O. With the field that a long polar wave brings, the highest frequency in any direction is 916 cm⁻¹, and that vibration's kinetic energy is 79% O and 20% Mo."]}, "run_times": {"this_calculation": ["Our DFT code, r²SCAN+rVV10 finite-difference Γ-point phonons with their ground state (12 atoms, 4×4×4 k-mesh): 12 min on 16 vCPUs (Intel Xeon).", "Our DFT code, r²SCAN DFPT permittivity and Born charges with their ground state (12 atoms, 4×4×4 k-mesh): 69 s on 16 vCPUs (Intel Xeon).", "Together these used 3.6 vCPU-hours."]}}